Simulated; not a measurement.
{"formula": "CsP4N7", "space_group": "Pnma", "property": "effective masses", "method": {"name": "r²SCAN without spin–orbit coupling or phonons, as the bare bands' conductivity masses, averaged over each edge's carriers at 300 K", "program": "The DFT code and BoltzTraP2 26.3.1", "known_error": "In our tests against HSE06 with spin–orbit coupling, r²SCAN's mean masses were 8% off for the electrons of 12 semiconductors and 13% off for the holes of nine, which were mostly too light."}, "notes": ["A carrier's mass is the harmonic mean over directions.", "The distance to the next band is the least at one k-point, among the states within 0.1 eV of the edge.", "Spin–orbit coupling splits a degenerate valence top, and can make the holes' density-of-states mass lighter.", "Values are capped at 50 mₑ. A heavier mass is only rough, and the interpolation's noise can make it far too light.", "Coordinates of k are in the reciprocal axes of the conventional cell.", "The remaining notes are on the crystal's structure and ground state.", "The gap in r²SCAN is typically 20 to 30% too narrow, by our tests."], "caution": "The crystal's structure or ground state is in some doubt; see the notes after the results.", "values": {"electron_mass_mₑ": 0.92, "electron_masses_by_direction_mₑ": {"along c": 0.52, "along a": 0.96, "along b": 3.4}, "electron_density_of_states_mass_mₑ": 1.8, "effective_density_of_conduction_states_at_300_K_per_cm3": 6.2e+19, "conduction_bottom_at": "near k = (0, 0, 0.33)", "distance_to_the_next_conduction_band_eV": 0.0, "hole_mass_mₑ": 1.8, "hole_masses_by_direction_mₑ": {"along b": 0.72, "along c": 3.5, "along a": "over 50"}, "hole_density_of_states_mass_mₑ": 4.8, "effective_density_of_valence_states_at_300_K_per_cm3": 2.7e+20, "valence_top_at": "zone-boundary point k = (0.5, 0, 0.5)", "distance_to_the_next_valence_band_eV": 0.0}, "structure": {"cell": {"a": 10.003, "b": 12.46, "c": 4.727}, "sites": [["Cs", "4c", 0.144, 0.25, 0.2222], ["P", "8d", 0.0886, 0.6292, 0.2169], ["P", "8d", 0.1573, 0.5005, 0.7252], ["N", "4c", 0.3791, 0.25, 0.7954], ["N", "8d", 0.0577, 0.0958, 0.6806], ["N", "8d", 0.117, 0.605, 0.8908], ["N", "8d", 0.2019, 0.5456, 0.3915]], "relaxed_in": "r²SCAN", "starting_structure": "a calculated one from the Materials Project"}, "ground_state": {"method": "r²SCAN", "program": "dft", "energy_above_hull_meV_per_atom": 0, "magnetic_order": "none"}, "notes_on_the_results": {"notes": ["Holes, whose edge lies at the zone-boundary point k = (0.5, 0, 0.5): 0.72 mₑ along b, 3.49 along c and 87 along a, with a harmonic mean of 1.78. Their density-of-states mass, with all bands and valleys, is 4.82 mₑ. Two bands meet at the edge.", "The remaining notes are on the crystal's structure and ground state.", "Learned potentials relaxed some other structures of this formula and put them higher, and DFT didn't calculate them, so one may still be lower."]}, "run_times": {"this_property": ["r²SCAN single point with band energies, 6 runs (48 atoms, 16 k-points): from 28 s (bands at 28 k-points) to 2.9 min (bands at 320 k-points) on 16 vCPUs, summing to 12 min.", "r²SCAN single point with band energies (48 atoms, 16 k-points, bands at 1 k-point): 33 s on 4 vCPUs (Intel Xeon).", "BoltzTraP2, band interpolation and Boltzmann transport (48 atoms, 8 bands, 481 irreducible k-points): 9 s on 4 vCPUs (Intel Xeon).", "Together these used 3.1 vCPU-hours."]}}